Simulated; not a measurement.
{"formula": "BaSrPd2Tl4", "space_group": "Amm2", "property": "plasma frequency and Fermi velocity", "method": {"name": "r²SCAN", "program": "The DFT code and BoltzTraP2 26.3.1", "known_error": "In our tests on 28 metals, its plasma frequencies missed the measured ones by 13% in the median and were mostly too high, most of all in the magnets Fe and FeSn, at 1.7 and 2.6 times the measured."}, "notes": ["BoltzTraP2 interpolated the bands from 2967 irreducible k-points. The sums over the Fermi surface are at 300 K, without spin–orbit coupling. The plasma frequency is Drude's, unscreened. All electrons are taken to have one mean free path λ, which isn't calculated. Correlations that make electrons heavier are left out."], "values": {"plasma_frequency_eV": 3.95, "rms_fermi_velocity_1e5_m_per_s": 5.82, "resistivity_times_mean_free_path_1e-16_ohm_m2": 19.7, "lowest_plasma_frequency_eV": 3.67, "highest_plasma_frequency_eV": 4.19, "resistivity_times_mean_free_path_along_best_axis_1e-16_ohm_m2": 17.3, "resistivity_times_mean_free_path_along_worst_axis_1e-16_ohm_m2": 23.2}, "structure": {"cell": {"a": 8.3, "b": 4.586, "c": 11.282}, "sites": [["Ba", "2a", 0, 0, 0], ["Sr", "2b", 0.5, 0, 0.1225], ["Pd", "2a", 0, 0, 0.2796], ["Pd", "2b", 0.5, 0, 0.8418], ["Tl", "4c", 0.2023, 0, 0.7119], ["Tl", "4c", 0.3069, 0, 0.4094]], "relaxed_in": "r²SCAN", "starting_structure": "a calculated one from the Open Quantum Materials Database"}, "ground_state": {"method": "r²SCAN", "program": "dft", "energy_above_hull_meV_per_atom": 3, "magnetic_order": "none"}, "notes_on_the_results": {"notes": ["The plasma frequency is 4.19 eV along b, 3.98 along c and 3.67 along a, with a root mean square of 3.95. On their own k-mesh, these sums have 0.47 states per eV and atom at the Fermi level.", "The resistivity times λ is 17.3 × 10⁻¹⁶ Ω m² along b, 19.4 along c and 23.2 along a, with a harmonic mean of 19.7."]}, "run_times": {"this_property": ["r²SCAN single point with band energies (8 atoms, 240 k-points, bands at 70 k-points): 41 s on 4 vCPUs (Intel Xeon).", "r²SCAN single point with band energies, 9 runs (8 atoms, 240 k-points): from 19 s (bands at 172 k-points) to 3.6 min (bands at 1,050 k-points) on 16 vCPUs (Intel Xeon), summing to 9.7 min.", "BoltzTraP2, band interpolation and Boltzmann transport, 5 runs (8 atoms, 6 bands): from 5 s (70 irreducible k-points) to 57 s (2,967 irreducible k-points) on 4 vCPUs (AMD EPYC), summing to 84 s.", "Together these used 2.7 vCPU-hours."]}}